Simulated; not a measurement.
{"formula": "AlSb", "crystal": "AlSb", "space_group": "F-43m", "property": "how much a point defect lowers the lattice thermal conductivity", "of": {"defect": "Ni between the atoms", "charge": 0, "unpaired_electrons": 0, "masses_amu": {"Ni": 58.7}, "1e20_per_cm3_as_percent_of_the_atoms": 0.3}, "series": ["Defects between the atoms in AlSb, at a charge of 0, as scatterers of heat", "Ni between the atoms in AlSb, at each charge, as a scatterer of heat", "Ni between the atoms in different crystals, at a charge of 0, as a scatterer of heat"], "method": {"programs": "VASP 6.6.1 for the forces, phono3py 4.13 for three-phonon scattering and the Boltzmann equation, FourPhonon 1.3 for four-phonon scattering, and our own scripts for the sum over the three lowest branches, isotope scattering (by Tamura's formula), relaxations, force constants and T-matrix", "steps": ["The defect's spin and starting structure were taken from a separate search of ours in VASP, among several structures. By that search's energies in r²SCAN+rVV10, set against HSE06's band edges, this is its stable charge for Fermi levels from 0.29 to 1.56 eV above the valence-band top, in a gap of 1.76 eV.", "It was relaxed in r²SCAN in supercells of 64 and 216 sites, and from r²SCAN's structure in HSE06 and in PBEsol in 64, each at that method's own lattice constants. Since one k-point can distort a defect in the small supercell, r²SCAN relaxed it there with 4 symmetric ones, and the force that one alone then leaves was taken out of the other two methods' relaxations. Its distances and stretching constants are given for the large supercell in r²SCAN, and for the small one in the other two.", "In each of those, force constants were calculated for the guest and its first neighbours, and for any far-moved or spin-bearing atoms and their neighbours, by moves of ±0.02 Å, with symmetry used for equivalent atoms. In r²SCAN's small supercell that was done for the nearest 15 atoms, out to about the second neighbours, and every method takes the outer ones' part from there. HSE06 and PBEsol take the change from the small supercell to the large one from r²SCAN. Further out, to about 12 Å, the change in the force constants comes from the defect's strain and the pure crystal's third-order constants.", "Each phonon's rate of scattering is the T-matrix's, which holds to all orders for one defect in an endless crystal (after Mingo and others, 2010). It's averaged over the defect's orientations, multiplied by the concentration, and added to the phonon's other rates. A rate that is given for a frequency is a weighted mean over the phonons within about 12% of it, each scaled to it as the fourth power (or within about 20% and as the square, for the pure crystal's). So near a sharp resonance it can be far from the rate at that very frequency. Mass and bonds interfere, so their separate parts don't add up to the whole. A resonance here is a frequency at which one scattering channel's phase shift rises through an odd multiple of π/2, where that channel scatters as strongly as it can. It may be sharp or very broad, and is counted only if the shift goes on by at least 0.1π before it falls back. The shifts are found with the crystal's spectrum smoothed over about 0.2% of its highest frequency, so a resonance that needs a sharper feature of that spectrum, such as a flat band's edge, isn't counted. In 200 tests on coarser grids of frequencies and wavevectors, 96% gave the same result within 3%. In the others the lowest resonance moved by up to 60%, or was found on only one grid.", "The pure crystal was relaxed in each method, at 0 K and with no thermal expansion. HSE06's was relaxed in r²SCAN with the hybrid's change in the forces and stress added, as found in a supercell of 64 atoms.", "Its harmonic force constants come from moving each atom by ±0.02 Å, in r²SCAN in a supercell of 216 atoms. HSE06's and PBEsol's are those, plus the method's own difference from r²SCAN in 64 atoms. Each supercell has one k-point, away from Γ, and a cutoff of 420 eV. The dipoles' long-range part has VASP's Born charges in PBEsol, and the electronic permittivity in r²SCAN from our DFT code. It's multiplied by 1.05 in HSE06 and 0.91 in PBEsol, as fitted to their distant force constants.", "Its third- and fourth-order constants were fitted to the forces in small, randomly shaken supercells, in r²SCAN and in PBEsol. HSE06 has no fit of its own. It takes r²SCAN's, with the third order multiplied by 1.04, the ratio of the two methods' cubic forces in one shaken supercell.", "The conductivity is the lattice's alone, with three-phonon, four-phonon and natural isotope scattering, and is a mean over directions unless one is named. Relaxation times were summed over a mesh of 29,791 wavevectors, except in the three lowest branches, which our own script summed over 6,000 distinct ones that crowd towards Γ. There the three- and four-phonon rates are interpolated, with the three-phonon ones near Γ calculated on meshes two and four times as fine. For longer waves than were calculated, both are taken to fall as the square of the frequency. What the full solution of the Boltzmann equation adds to the relaxation times' result was taken from a mesh of 9,261 wavevectors, and the tunnelling between branches was added."], "known_error": "This method missed our pass mark against measurements at 300 K. For 11 impurities that give few free carriers, r²SCAN's added thermal resistivity is typically off by a factor of 1.6, either way, where the mark was 1.5. The worst three are off by 2.5 to 3, and the conductivity itself typically by 22%. Of 21 pairs of their samples that differ clearly, 15 are in the right order. A twelfth impurity gave no result. No interstitial is in that check. The change in the force constants is cut off beyond the nearest atoms, in every method alike. Against r²SCAN's own forces for a frozen sound wave, on ten dopants, that put the bonds' part of the scattering off by about 10% in the middle of the acoustic band, and by a typical factor of 1.5 (2.7 at worst) at the lowest frequencies tested, either way. Against published calculations of 12 defects, r²SCAN's added resistivity is within 40% for nine. For three shallow dopants it's about two to four times smaller than theirs, which we haven't explained."}, "results": {"r²SCAN": {"mean_conductivity_at_300_K_W_per_m_K": {"pure": 62.6, "1e17 per cm³": 62.5, "1e18 per cm³": 61.3, "1e19 per cm³": 52.4, "1e20 per cm³": 28.5, "1e21 per cm³": 11.2}, "defects_per_cm3_that_lower_it_by": {"a tenth": 5.4e+18, "half": 7.7e+19}, "with_1e20_defects_per_cm3": {"fall_at_300_K_percent": 54, "added_thermal_resistivity_at_300_K_m_K_per_kW": 19, "conductivity_at_300_K_with_part_of_the_scattering_W_per_m_K": {"the change of the bonds alone, as if the guest had no mass": 34.7}, "other_conductivities_W_per_m_K": {"at 200 K": {"pure": 104, "with_defects": 39.2}, "at 400 K": {"pure": 42.9, "with_defects": 22.6}, "at 600 K": {"pure": 25.1, "with_defects": 16.0}, "with boundaries that limit free paths to 20 nm, at 300 K": {"pure": 6.33, "with_defects": 4.51}, "with boundaries that limit free paths to 100 nm, at 300 K": {"pure": 17.9, "with_defects": 9.38}, "with boundaries that limit free paths to 1000 nm, at 300 K": {"pure": 42.6, "with_defects": 17.9}}, "below_which_half_of_the_heat_is_carried_by_relaxation_times_at_300_K": {"frequency_THz": {"pure": 1.9}, "free_path_nm": {"pure": 350}}, "mean_scattering_rates_of_phonons_at_300_K_per_ns": {"0.5 THz": {"by_the_defects": 0.034, "by_their_bonds_alone": 0.016, "in_the_pure_crystal": 1.5}, "1 THz": {"by_the_defects": 0.94, "by_their_bonds_alone": 0.42, "in_the_pure_crystal": 2.8}, "1.5 THz": {"by_the_defects": 18, "by_their_bonds_alone": 12, "in_the_pure_crystal": 8.6}, "2 THz": {"by_the_defects": 58, "by_their_bonds_alone": 44, "in_the_pure_crystal": 19}, "3 THz": {"by_the_defects": 52, "by_their_bonds_alone": 31, "in_the_pure_crystal": 14}}}, "lowest_resonance": {"frequency_THz": 1.8}, "the_guest's_neighbours": [{"to": "3 Al", "distance_Å": 2.51, "stretching_constant_eV_per_Å2": 1.4}, {"to": "3 Sb", "distance_Å": 2.61, "stretching_constant_eV_per_Å2": 2.6}], "principal_stiffnesses_against_moving_that_atom_alone_eV_per_Å2": {"Ni": [1.3, 3.9, 3.9]}}, "PBEsol": {"mean_conductivity_at_300_K_W_per_m_K": {"pure": 40.7, "1e17 per cm³": 40.6, "1e18 per cm³": 40.2, "1e19 per cm³": 36.4, "1e20 per cm³": 22.8, "1e21 per cm³": 9.65}, "defects_per_cm3_that_lower_it_by": {"a tenth": 9.5e+18, "half": 1.4e+20}, "with_1e20_defects_per_cm3": {"fall_at_300_K_percent": 44, "added_thermal_resistivity_at_300_K_m_K_per_kW": 19, "conductivity_at_300_K_with_part_of_the_scattering_W_per_m_K": {"the change of the bonds alone, as if the guest had no mass": 26.6}, "other_conductivities_W_per_m_K": {"at 200 K": {"pure": 68.7, "with_defects": 32.4}, "at 400 K": {"pure": 28.0, "with_defects": 17.7}, "at 600 K": {"pure": 16.6, "with_defects": 12.1}, "with boundaries that limit free paths to 20 nm, at 300 K": {"pure": 5.02, "with_defects": 3.63}, "with boundaries that limit free paths to 100 nm, at 300 K": {"pure": 12.2, "with_defects": 7.11}, "with boundaries that limit free paths to 1000 nm, at 300 K": {"pure": 25.9, "with_defects": 13.6}}, "below_which_half_of_the_heat_is_carried_by_relaxation_times_at_300_K": {"frequency_THz": {"pure": 1.3}, "free_path_nm": {"pure": 400}}, "mean_scattering_rates_of_phonons_at_300_K_per_ns": {"0.5 THz": {"by_the_defects": 0.047, "by_their_bonds_alone": 0.024, "in_the_pure_crystal": 1.7}, "1 THz": {"by_the_defects": 1.6, "by_their_bonds_alone": 0.82, "in_the_pure_crystal": 3.1}, "1.5 THz": {"by_the_defects": 52, "by_their_bonds_alone": 35, "in_the_pure_crystal": 17}, "2 THz": {"by_the_defects": 66, "by_their_bonds_alone": 55, "in_the_pure_crystal": 35}, "3 THz": {"by_the_defects": 38, "by_their_bonds_alone": 21, "in_the_pure_crystal": 35}}}, "lowest_resonance": {"frequency_THz": 1.6}, "the_guest's_neighbours": [{"to": "3 Al", "distance_Å": 2.51, "stretching_constant_eV_per_Å2": 1.5}, {"to": "3 Sb", "distance_Å": 2.6, "stretching_constant_eV_per_Å2": 2.6}], "principal_stiffnesses_against_moving_that_atom_alone_eV_per_Å2": {"Ni": [1.1, 4.2, 4.2]}}}, "structure": {"host": {"cell_in_Å": {"r²SCAN": {"a": 6.184}, "PBEsol": {"a": 6.169}}, "sites_in_r²SCAN": [["Al", "4a", 0.0, 0.0, 0.0], ["Sb", "4c", 0.25, 0.25, 0.25]], "starting_structure": "a measured one from the Crystallography Open Database"}, "the_guest's_place_in_r²SCAN_as_fractions_of_the_cell": [0.626, 0.874, 0.873], "nearby_atoms_in_r²SCAN_in_Å_from_the_guest_with_x_along_a_and_y_in_the_plane_of_a_and_b": [["Ni", 0.0, 0.0, 0.0], ["Al", -0.74, -2.28, 0.74], ["Al", 2.28, 0.75, 0.74], ["Al", -0.74, 0.75, -2.28], ["Sb", 0.74, -0.74, 2.39], ["Sb", -2.39, -0.74, -0.74], ["Sb", 0.74, 2.39, -0.73], ["Sb", 0.78, -3.87, -0.78], ["Al", 2.32, -2.32, -2.32], ["Sb", 3.87, -0.78, -0.78], ["Sb", 0.78, -0.77, -3.87], ["Sb", -2.35, 2.34, 2.35], ["Al", -3.91, 0.81, 0.82], ["Al", -0.82, 3.91, 0.82], ["Al", -0.81, 0.81, 3.92]]}, "notes": {"on all the methods": ["These values are for this defect alone, spread at random, with no clusters or precipitates. The higher concentrations may be far more than the crystal can dissolve.", "Spin–orbit coupling is left out.", "In r²SCAN, the added resistivity at 1e20 per cm³ changes by 0.83% without the finest mesh of wavevectors, by relaxation times, and by 0.94% if the second neighbours' own force constants come from the strain alone.", "The pure crystal's own force constants and scattering rates were calculated once beforehand, in 218 core-hours, which the runs below leave out."]}, "run_times": ["r²SCAN relaxation in VASP, 5 runs (65 to 217 atoms): 492 to 2,186 s each on 32 vCPUs (AMD EPYC, Intel Xeon).", "r²SCAN relaxation in VASP (65 atoms): 343 s on 16 vCPUs (AMD EPYC).", "r²SCAN force constants in VASP (65 atoms): 2,077 s on 16 vCPUs (AMD EPYC).", "the change in the force constants, and the supercell's stability, 4 runs: 2 to 3 s each on 4 vCPUs (AMD EPYC).", "r²SCAN force constants in VASP, 3 runs (217 atoms): 1,702 to 3,103 s each on 32 vCPUs (AMD EPYC, Intel Xeon).", "the T-matrix, and the Boltzmann equation in phono3py, 3 runs: 257 to 563 s each on 16 vCPUs (AMD EPYC, Intel Xeon).", "the scattering's phase shifts, for any resonances, 3 runs: 66 to 83 s each on 16 vCPUs (AMD EPYC).", "HSE06 relaxation in VASP (65 atoms): 498 s on 16 vCPUs (AMD EPYC).", "HSE06 force constants in VASP (65 atoms): 2,050 s on 16 vCPUs (AMD EPYC).", "PBEsol relaxation in VASP (65 atoms): 170 s on 16 vCPUs (AMD EPYC).", "PBEsol force constants in VASP (65 atoms): 384 s on 16 vCPUs (AMD EPYC)."]}